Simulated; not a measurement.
{"formula": "C8H6N4O2", "space_group": "P2_1/c", "property": "refractive index and optical absorption", "method": {"name": "r²SCAN+rVV10 by independent particles, moved to HSE06's gap, without excitons, local fields, phonons or spin–orbit coupling", "program": "dft", "known_error": "In our tests on three crystals of molecules or rare-gas atoms the refractive index was 6 to 9% too high, partly because their relaxed cells are denser than the measured ones."}, "notes": ["Local fields, which are strong in a molecule or a molecular ion, would lower the index most along its bonds, and can halve the birefringence, though they hardly changed a carbonate's.", "The onsets rest on HSE06's gap, which is too narrow in such crystals, and leave out excitons, which lower a real edge and so take back much of that error, or reverse it. In our two tests, that gap lay 0.3 and 0.4 eV above the measured edge of absorption.", "The remaining notes are on the crystal's structure and ground state.", "In a crystal of molecules, the gap in r²SCAN+rVV10 was typically 35 to 45% narrower than by G₀W₀ in our tests."], "caution": "The crystal's structure or ground state is in some doubt; see the notes after the results.", "structure": {"cell": {"a": 3.606, "b": 15.898, "c": 13.658, "beta": 105.13}, "sites": [["C", "4e", 0.0679, 0.0077, 0.3684], ["C", "4e", 0.0926, 0.5607, 0.8062], ["C", "4e", 0.0732, 0.0513, 0.7982], ["C", "4e", 0.107, 0.5825, 0.1711], ["C", "4e", 0.2035, 0.1972, 0.8704], ["C", "4e", 0.2457, 0.5236, 0.3383], ["C", "4e", 0.2603, 0.5911, 0.275], ["C", "4e", 0.3101, 0.6369, 0.8521], ["H", "4e", 0.1219, 0.6336, 0.1198], ["H", "4e", 0.1965, 0.0021, 0.4489], ["H", "4e", 0.2939, 0.2261, 0.809], ["H", "4e", 0.3708, 0.5282, 0.4192], ["H", "4e", 0.3949, 0.6493, 0.3074], ["H", "4e", 0.4419, 0.1873, 0.5195], ["O", "4e", 0.4076, 0.6932, 0.8033], ["O", "4e", 0.3993, 0.636, 0.9523], ["N", "4e", 0.003, 0.1018, 0.9593], ["N", "4e", 0.0742, 0.1698, 0.0116], ["N", "4e", 0.0823, 0.1175, 0.8692], ["N", "4e", 0.2004, 0.2304, 0.9584]], "relaxed_in": "r²SCAN+rVV10", "starting_structure": "a measured one from the Crystallography Open Database"}, "values": {"refractive_index_at_long_wavelengths": 1.81, "electronic_permittivity": 3.29, "refractive_index_at_589_nm": 1.86, "refractive_index_at_589_nm_by_polarisation": {"at 4° from a": 1.61, "nearly perpendicular to the ab plane": 1.97, "along b": 1.99}, "birefringence_at_long_wavelengths": 0.337, "birefringence_at_589_nm": 0.377, "abbe_number": 22, "onset_of_direct_absorption_at_1_per_μm_eV": 4.41, "onset_above_band_gap_eV": 0.26, "onset_of_direct_absorption_at_10_per_μm_eV": 4.43, "direct_absorption_at_589_nm_per_μm": 0, "efficiency_of_an_ideal_solar_cell_0.5_μm_thick_by_direct_absorption_percent": 0.0}, "ground_state": {"method": "r²SCAN+rVV10", "program": "dft", "energy_above_hull_meV_per_atom": 294, "magnetic_order": "none"}, "notes_on_the_results": {"notes": ["Every transition is moved up by 0.78 eV, which makes the least direct gap 4.41 eV, as in HSE06. The band gap in HSE06 is 4.15 eV, and without phonons nothing is absorbed between the two.", "The transition across r²SCAN+rVV10's least direct gap, at Γ, is weak: its Kane energy 2|p|²/m is 0.88 eV, as a mean over polarisations. Several states lie at each end, and the Kane energy is summed over those at one end. The first transition at that point whose mean Kane energy is 1 eV or more lies 0.12 eV higher. But absorption is strong just above that gap, so the transition across the least direct gap doesn't describe the edge.", "Some polarisation reaches 1 per μm at 4.41 eV, and at 4.92 eV all of them do, a spread of 0.51 eV. The first polarisation lies at 6° from c and the last along a, 66° apart.", "Up to 11 eV, the mean ε₂, smoothed by 0.1 eV, has 6 peaks, of which the lowest in energy and the most prominent are 5.7 at 5.1 eV, 5.2 at 5.8 eV, 2.8 at 7.8 eV and 1.5 at 9.0 eV.", "The remaining notes are on the crystal's structure and ground state.", "Its volume ends 7% smaller and its cell's a ends 6% shorter than in the measured structure from which it began. The calculation leaves out thermal and zero-point expansion."]}, "run_times": {"this_property": ["HSE06 single point with band energies (80 atoms, 10 k-points, bands at 7 k-points): 23 s on 32 vCPUs (AMD EPYC).", "r²SCAN+rVV10 single point with independent-particle optics (80 atoms, 24 k-points, 12-point k-mesh for the optics, 327 bands, k·p interpolation between the k-points): 29 s on 16 vCPUs (AMD EPYC).", "r²SCAN+rVV10 single point with independent-particle optics (80 atoms, 24 k-points, 1 k-point for the optics, 119 empty bands): 27 s on 16 vCPUs (AMD EPYC).", "Together these used 27 vCPU-minutes."]}}